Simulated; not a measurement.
{"series": "Ions by the loss of F from M(NtBu)F2, in the gas", "what_changes": "the central atom, M", "about": "These values are gathered from the members' own records, and the series may have further members that aren't given here. A pair of members is compared in the methods that have both. The methods disagree on it if two put it in opposite orders, each by more than any stated margin, and it's otherwise too close to tell if one is within that margin. Signs are counted likewise. A percentage is null where the mean size is within the margin. Agreement between methods doesn't show that they're right.", "quantities": [{"quantity": "the threshold at 0 K of dissociative attachment, with the electron on what is lost, in eV", "methods_and_checks": ["A threshold is the least energy that an electron has to bring for the parts at rest, with no barrier or resonance calculated, and a negative one means that the step gives out energy. Single points in PySCF, in a triple-zeta basis with diffuse functions (quadruple zeta for CCSD(T)), on ωB97X-D3(BJ) structures, with a shared spin–orbit shift and, unless the value is vertical, zero-point energy. A member may never have been made. Each ion has the lowest form that any start reached. Other isomers weren't searched for, and may lie lower. Thresholds of attachment aren't checked against measurements."], "members": [{"member": "e⁻ + Nb(NtBu)F2 → Nb(NtBu)F + F⁻", "ωB97M-V": 3.12, "PBE0-D3(BJ)": 3.06, "r²SCAN-D4": 3.16, "B2GP-PLYP-D3(BJ)": 3.09}, {"member": "e⁻ + Ta(NtBu)F2 → Ta(NtBu)F + F⁻", "note": "In ωB97M-V, Ta(NtBu)F is a mixture of spins (⟨S²⟩ is 0.31, against 0.00 for a pure singlet), and no energy is corrected for that.", "ωB97M-V": 3.23, "PBE0-D3(BJ)": 3.32, "r²SCAN-D4": 3.46, "B2GP-PLYP-D3(BJ)": 3.27}, {"member": "e⁻ + Mo(NtBu)F2 → Mo(NtBu)F + F⁻", "ωB97M-V": 2.03, "PBE0-D3(BJ)": 1.99, "r²SCAN-D4": 2.1, "B2GP-PLYP-D3(BJ)": 1.96}], "agreement": {"margin": 0.05, "all methods": {"on_each_member's_sign": {"agree": 3, "disagree": 0}, "on_each_pair's_order": {"agree": 3, "disagree": 0}}, "PBE0-D3(BJ) against ωB97M-V": {"on_each_member's_sign": {"agree": 3, "disagree": 0}, "on_each_pair's_order": {"agree": 3, "disagree": 0}, "mean_difference": -0.00333, "mean_absolute_difference_as_percent_of_the_mean_size": 2.3, "mean_absolute_difference_in_changes_between_members_as_percent_of_their_mean_size": 12.5}, "r²SCAN-D4 against ωB97M-V": {"on_each_member's_sign": {"agree": 3, "disagree": 0}, "on_each_pair's_order": {"agree": 3, "disagree": 0}, "mean_difference": 0.113, "mean_absolute_difference_as_percent_of_the_mean_size": 4.1, "mean_absolute_difference_in_changes_between_members_as_percent_of_their_mean_size": 15.8}, "B2GP-PLYP-D3(BJ) against ωB97M-V": {"on_each_member's_sign": {"agree": 3, "disagree": 0}, "on_each_pair's_order": {"agree": 3, "disagree": 0}, "mean_difference": -0.02, "mean_absolute_difference_as_percent_of_the_mean_size": 1.7, "mean_absolute_difference_in_changes_between_members_as_percent_of_their_mean_size": 9.2}}}, {"quantity": "the threshold at 0 K of dissociative ionisation, in eV", "methods_and_checks": ["A threshold is the least energy that an electron has to bring for the parts at rest, with no barrier or resonance calculated, and a negative one means that the step gives out energy. Single points in PySCF, in a triple-zeta basis with diffuse functions (quadruple zeta for CCSD(T)), on ωB97X-D3(BJ) structures, with a shared spin–orbit shift and, unless the value is vertical, zero-point energy. A member may never have been made. Each ion has the lowest form that any start reached. Other isomers weren't searched for, and may lie lower. The check that follows covers only the members that are marked as within it. On 16 measured thresholds of dissociative ionisation (of halomethanes, three hydrides and three carbonyls), ωB97M-V is off by a mean of 0.25 eV (2.1%), which passes the limit of 3% that was set beforehand, as do its trends."], "members": [{"member": "e⁻ + Nb(NtBu)F2 → Nb(NtBu)F⁺ + F + 2 e⁻", "ωB97M-V": 13.27, "PBE0-D3(BJ)": 13.1, "r²SCAN-D4": 13.23, "B2GP-PLYP-D3(BJ)": 13.16}, {"member": "e⁻ + Ta(NtBu)F2 → Ta(NtBu)F⁺ + F + 2 e⁻", "ωB97M-V": 13.76, "PBE0-D3(BJ)": 13.54, "r²SCAN-D4": 13.7, "B2GP-PLYP-D3(BJ)": 13.58}, {"member": "e⁻ + Mo(NtBu)F2 → Mo(NtBu)F⁺ + F + 2 e⁻", "note": "In the reference determinant of B2GP-PLYP-D3(BJ), Mo(NtBu)F⁺ is a mixture of spins (⟨S²⟩ is 2.28, against 2.00 for a pure triplet), which makes B2GP-PLYP-D3(BJ) less sure.", "ωB97M-V": 12.83, "PBE0-D3(BJ)": 12.69, "r²SCAN-D4": 12.8, "B2GP-PLYP-D3(BJ)": 12.82}], "agreement": {"margin": 0.05, "all methods": {"on_each_member's_sign": {"agree": 3, "disagree": 0}, "on_each_pair's_order": {"agree": 3, "disagree": 0}}, "PBE0-D3(BJ) against ωB97M-V": {"on_each_member's_sign": {"agree": 3, "disagree": 0}, "on_each_pair's_order": {"agree": 3, "disagree": 0}, "mean_difference": -0.177, "mean_absolute_difference_as_percent_of_the_mean_size": 1.3, "mean_absolute_difference_in_changes_between_members_as_percent_of_their_mean_size": 8.6}, "r²SCAN-D4 against ωB97M-V": {"on_each_member's_sign": {"agree": 3, "disagree": 0}, "on_each_pair's_order": {"agree": 3, "disagree": 0}, "mean_difference": -0.0433, "mean_absolute_difference_as_percent_of_the_mean_size": 0.3, "mean_absolute_difference_in_changes_between_members_as_percent_of_their_mean_size": 3.2}, "B2GP-PLYP-D3(BJ) against ωB97M-V": {"on_each_member's_sign": {"agree": 3, "disagree": 0}, "on_each_pair's_order": {"agree": 3, "disagree": 0}, "mean_difference": -0.1, "mean_absolute_difference_as_percent_of_the_mean_size": 0.8, "mean_absolute_difference_in_changes_between_members_as_percent_of_their_mean_size": 18.3}}}, {"quantity": "the threshold at 0 K of dissociative attachment, with the electron on what remains, in eV", "methods_and_checks": ["A threshold is the least energy that an electron has to bring for the parts at rest, with no barrier or resonance calculated, and a negative one means that the step gives out energy. Single points in PySCF, in a triple-zeta basis with diffuse functions (quadruple zeta for CCSD(T)), on ωB97X-D3(BJ) structures, with a shared spin–orbit shift and, unless the value is vertical, zero-point energy. A member may never have been made. Each ion has the lowest form that any start reached. Other isomers weren't searched for, and may lie lower. Thresholds of attachment aren't checked against measurements."], "members": [{"member": "e⁻ + Nb(NtBu)F2 → Nb(NtBu)F⁻ + F", "note": "The doublet of Nb(NtBu)F⁻ lies too close to its quartet to be sure of its spin.", "ωB97M-V": 5.25, "PBE0-D3(BJ)": 5.06, "r²SCAN-D4": 5.25, "B2GP-PLYP-D3(BJ)": 5.36}, {"member": "e⁻ + Ta(NtBu)F2 → Ta(NtBu)F⁻ + F", "ωB97M-V": 5.22, "PBE0-D3(BJ)": 5.34, "r²SCAN-D4": 5.56, "B2GP-PLYP-D3(BJ)": 5.33}, {"member": "e⁻ + Mo(NtBu)F2 → Mo(NtBu)F⁻ + F", "note": "In the reference determinant of B2GP-PLYP-D3(BJ), Mo(NtBu)F⁻ is a mixture of spins (⟨S²⟩ is 2.18, against 2.00 for a pure triplet), which makes B2GP-PLYP-D3(BJ) less sure.", "ωB97M-V": 4.15, "PBE0-D3(BJ)": 4.35, "r²SCAN-D4": 4.62, "B2GP-PLYP-D3(BJ)": 4.15}], "agreement": {"margin": 0.05, "all methods": {"on_each_member's_sign": {"agree": 3, "disagree": 0}, "on_each_pair's_order": {"agree": 2, "disagree": 0, "too_close_to_tell": 1}}, "PBE0-D3(BJ) against ωB97M-V": {"on_each_member's_sign": {"agree": 3, "disagree": 0}, "on_each_pair's_order": {"agree": 2, "disagree": 0, "too_close_to_tell": 1}, "mean_difference": 0.0433, "mean_absolute_difference_as_percent_of_the_mean_size": 3.5, "mean_absolute_difference_in_changes_between_members_as_percent_of_their_mean_size": 35.5}, "r²SCAN-D4 against ωB97M-V": {"on_each_member's_sign": {"agree": 3, "disagree": 0}, "on_each_pair's_order": {"agree": 2, "disagree": 0, "too_close_to_tell": 1}, "mean_difference": 0.27, "mean_absolute_difference_as_percent_of_the_mean_size": 5.5, "mean_absolute_difference_in_changes_between_members_as_percent_of_their_mean_size": 42.7}, "B2GP-PLYP-D3(BJ) against ωB97M-V": {"on_each_member's_sign": {"agree": 3, "disagree": 0}, "on_each_pair's_order": {"agree": 2, "disagree": 0, "too_close_to_tell": 1}, "mean_difference": 0.0733, "mean_absolute_difference_as_percent_of_the_mean_size": 1.5, "mean_absolute_difference_in_changes_between_members_as_percent_of_their_mean_size": 10.0}}}]}